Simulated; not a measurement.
{"reaction": "[MnF(H₂O)₅]²⁺ + e⁻ ⇌ [MnF(H₂O)₅]⁺", "what": "Reduction of Mn(III) with 1 × fluoride, at a net charge of +2, to Mn(II), with no proton", "ligand": {"name": "fluoride", "as_a_neutral_molecule": "HF", "SMILES_without_its_movable_protons,_and_with_its_donors_numbered": "[F-:1]"}, "about": "An equilibrium in water at 25 °C and infinite dilution, of the sort that decides what wet etches, cleans and polishes dissolve and keep in solution. A complex here has one central atom, and is given in its lowest form found, with whatever number of bound waters that has. Ions and ligands are crossed to fill series, so many of these species would really precipitate, polymerise or react further, or form too slowly to be seen, and none of that is considered.", "series": ["Reduction of M(III) with 1 × fluoride, at a net charge of +2, to M(II), with no proton", "Reduction of Mn(III) with 1 × L, at a net charge of +2, to Mn(II), with no proton", "Reduction of Mn(III) with n × fluoride, at a net charge of +3 − n, to Mn(II), with no proton", "Reduction of Mn(III) with 1 × fluoride, at a net charge of q, to Mn(II), with no proton"], "method": {"solvent": "There are two models of the water, both inside a continuum. The fuller one gives each solute 12 explicit outer waters, beyond any that are bound to its centre. The other has no outer waters. The continuum has no hydrogen bonds, and hydrates small or highly charged ions too weakly, so without outer waters a reaction that neutralises charge is often too favourable by many powers of ten.", "structures": "The learned potential OrbMol-v2, with a cheap continuum and corrections from DFT, searched the number of bound waters, the donors, the protons' places, the shape and the conformation. The lowest forms were then relaxed in B3LYP-D4 by PySCF, in C-PCM water with SMD's radii, with def2-SVP on H to F, def2-TZVP on heavier atoms (less the main groups' f functions), and diffuse functions on N, chalcogens and halogens. They were ranked by their free energy in ωB97M-V, the main method, less 8 kJ/mol for each bound water, which is our estimate of its gain from outer waters. The lowest was given outer waters, as were any close second and any likely form with one or two more bound waters, which may last only among outer ones. The lowest of those was then taken, by that method and the potential's vibrations, or by DFT's own where those were in doubt. It's used in every method. The model with no outer waters uses the form from which that cluster was begun, which needn't be its own lowest. Except under its clusters, a species is described below as it is with no outer waters.", "outer_waters": "The learned potential searched about 250 arrangements of the outer waters on that form, and B3LYP-D4 relaxed the whole of the likeliest cluster in which the solute keeps its protons and ligands. Its vibrations are from one-sided differences of DFT's forces, less the potential's estimate of their anharmonic error. A solute X has the chemical potential of X(H₂O)₁₂, less that of (H₂O)₁₂ at a twelfth of the liquid's concentration. One minimum so stands for the liquid's many arrangements. Bound waters may come off as it relaxes, which leaves more than 12 outer ones, and those further ones are subtracted at water's own chemical potential. The solute's conformation isn't searched again among the waters, so it may keep an inner hydrogen bond that they would really open. A free ligand, or an ion with only water's ligands, usually has the mean of two or three independent searches. Any CCSD(T) value with outer waters is ωB97M-V's, plus what CCSD(T) changes in the reaction without them, in which each proton is for this counted as H₃O⁺ less H₂O. There is none if a species has another form among the waters.", "free_energies": "All methods share the terms for nuclear motion: a rigid rotor with B3LYP-D4's unscaled harmonic vibrations, from differences of its forces, with Grimme's free-rotor entropy for modes under about 100 cm⁻¹. Small imaginary wavenumbers, which waters' nearly free turns often give, count as real. The terms include the spin's multiplicity and the symmetry number, which for a complex and its clusters is that of its donors on the nearest ideal polyhedron, halved if it's chiral and its ligand isn't. A linear complex has the whole molecule's, if that is larger. Other forms, conformers and orbital degeneracy aren't counted. Solutes are at 1 mol/L, and water is the pure liquid.", "stand_ins": "So it searched again, with a closed-shell element standing in for the centre, for the forms of [MnF(H₂O)₅]²⁺. DFT relaxed both results with the real element, and the second was taken if it was clearly lower or a new form.", "energies": "Final energies are single points by PySCF, in the def2-TZVPD basis with density fitting, in SMD's continuum of water at 25 °C, with SMD18's radii for Br and I and at least 2 Å for each metal. Elements past Kr have def2's scalar-relativistic core potentials, and there is no other relativity, no spin–orbit coupling and no counterpoise correction. The second continuum is C-PCM, with 1.2 times the van der Waals radii (1.32 Å for H, and at least 2.4 Å for metals) and no surface tensions. The values in a vacuum are on the same structures. There most ions with two or more negative charges don't bind their last electrons, which only the basis holds in. Open shells are unrestricted. Several fillings of the centre's open shell were tried where its levels lie close.", "water": "With outer waters, a water molecule's chemical potential is the step from (H₂O)₁₂ to (H₂O)₁₃, by the means of about 16 searches of each. Without them, it's that of one molecule in the continuum, at 55.34 mol/L.", "protons": "With outer waters, the proton's chemical potential is calculated, as the step from (H₂O)₁₂ to H⁺(H₂O)₁₂. Without them it isn't calculated: its hydration free energy is −1112.5 kJ/mol, which Tissandier and colleagues derived from measurements (as given by Kelly, Cramer and Truhlar, J. Phys. Chem. B 111, 408).", "electrons": "The electron is at the standard hydrogen electrode, with H₂ gas at 1 bar calculated in the same method.", "properties": "Charges, spins and Wiberg's bond orders are of ωB97M-V's orbitals in SMD, in intrinsic atomic orbitals that are built on the free atoms' Hartree–Fock orbitals. The frontier levels are that calculation's too, where the lowest empty one is often a diffuse state, and the dipole is about the centre of mass.", "tests": "Of 464 species that were searched again with twice the starts, 13 came out over 14 kJ/mol lower with outer waters, which is 2.5 powers of ten in a constant, and 13 as much higher. The largest fall was 25 kJ/mol. Of 925 searches of outer waters on ions that had several, 1 ended over 25 kJ/mol above their middle one, or the lower of two. Such a stray is left out, but wouldn't be noticed in a complex with a ligand, which nearly always has only one. In 189 reactions with no outer waters, ωB97M-V/def2-QZVPPD was 2.9 kJ/mol from the main method on average (4.2% of their free energies' mean size). In 189 reactions with no outer waters, ωB97M-V by Psi4 was 0.9 kJ/mol from the main method on average (1.3% of their free energies' mean size).", "runs": "The runs below include those on rival forms, whose warnings needn't apply to the forms that are used."}, "results": [{"model": "with 12 outer waters", "equation": "[MnF(H₂O)₅]²⁺ + e⁻ ⇌ [MnF(H₂O)₅]⁺", "known_error": "Against 76 potentials that were measured, or follow from measured constants, ωB97M-V's values with 12 outer waters were 0.20 V off on average (34% of their mean size), with a mean error of +0.12. The other methods' average misses were: PBE0-D3(BJ) 0.19, r²SCAN-D4 0.31, CCSD(T) 0.08 (on 12). Between like-charged cases that differ only in the ion or the ligand, the 104 changes were off by 35% of their measured mean size, and 96% of the 83 of 0.2 V or more had the right sign. Within one oxidation state, the 46 changes were off by 14% of their measured mean size, and 100% of the 35 of 0.2 V or more had the right sign. The check of ωB97M-V, whose marks were 0.3 V, 50% and 85%, was passed. For the 13 with this case's charges, the mean error was +0.08, with a standard deviation of 0.17. For the 7 with this ion, the mean error was +0.19, with a standard deviation of 0.16. Too few have this ligand to give an error for those.", "scatter": "Independent searches of one solute's outer waters scatter by about 6 kJ/mol, which here is a standard deviation of about 0.08 in the value.", "standard potential against the hydrogen electrode, in V": {"ωB97M-V": 1.35, "PBE0-D3(BJ)": 1.31, "r²SCAN-D4": 0.8}, "agreement": "The 3 methods agree in sign, and span 0.55, or 41% of ωB97M-V's value. They share the structures and the model of the water, whose errors aren't in that spread."}, {"model": "with no outer waters", "equation": "[MnF(H₂O)₅]²⁺ + e⁻ ⇌ [MnF(H₂O)₅]⁺", "known_error": "Against 76 potentials that were measured, or follow from measured constants, ωB97M-V's values with no outer waters were 0.47 V off on average (83% of their mean size), with a mean error of +0.43. The other methods' average misses were: PBE0-D3(BJ) 0.36, r²SCAN-D4 0.27, LC-ωPBE-D3(BJ) 0.44, CCSD(T) 0.29 (on 12). Between like-charged cases that differ only in the ion or the ligand, the 104 changes were off by 29% of their measured mean size, and 99% of the 83 of 0.2 V or more had the right sign. Within one oxidation state, the 46 changes were off by 18% of their measured mean size, and 100% of the 35 of 0.2 V or more had the right sign. The check of ωB97M-V, whose marks were 0.3 V, 50% and 85%, was missed. For the 13 with this case's charges, the mean error was +0.54, with a standard deviation of 0.17. For the 7 with this ion, the mean error was +0.57, with a standard deviation of 0.27. Too few have this ligand to give an error for those.", "standard potential against the hydrogen electrode, in V": {"ωB97M-V": 1.73, "PBE0-D3(BJ)": 1.5, "r²SCAN-D4": 1.0, "LC-ωPBE-D3(BJ)": 1.55}, "agreement": "The 4 methods agree in sign, and span 0.73, or 42% of ωB97M-V's value. They share the structures and the model of the water, whose errors aren't in that spread.", "in_another_continuum": {"ωB97M-V in C-PCM": 2.1}}], "free_energy's_parts_kJ_per_mol, with H₂ as the reductant": {"ωB97M-V energy in a vacuum": 392.7, "ωB97M-V SMD solvation": 597.8, "the protons' cited hydration": -1112.5, "B3LYP-D4 nuclear motion, with spin and symmetry": -44.7, "total with no outer waters": -166.8, "ωB97M-V change to the model with outer waters": 36.6, "total with 12 outer waters": -130.2}, "species": [{"species": "[MnF(H₂O)₅]²⁺", "spin": "quintet", "spins_tried": ["quintet"], "ωB97M-V_⟨S²⟩": 6.027, "coordination_number": 6, "shape": "octahedral", "opposite_each_other": ["F and H₂O", "H₂O and H₂O", "H₂O and H₂O"], "bonds_to_the_centre": [{"donor": "F", "B3LYP-D4_lengths_Å": [1.76], "ωB97M-V_bond_orders": [0.66]}, {"donor": "H₂O", "B3LYP-D4_lengths_Å": [1.968, 2.068, 2.07, 2.137, 2.142], "ωB97M-V_bond_orders": [0.33, 0.26, 0.26, 0.21, 0.21]}], "ωB97M-V_charges_e": {"Mn": 1.78, "F": -0.57, "H₂O, on average": 0.16}, "ωB97M-V_spin_on_the_centre": 3.82, "most_positive_proton": {"on": "O", "ωB97M-V_charge_e": 0.462, "B3LYP-D4_bond_length_Å": 0.975}, "ωB97M-V_levels_eV": {"highest filled": -11.335, "lowest empty": -2.068}, "ωB97M-V_dipole_D": 9.74, "ωB97M-V_SMD_solvation_energy_kJ_per_mol": -983.5, "B3LYP-D4_zero_point_energy_kJ_per_mol": 331.4, "symmetry_number": 4, "searched": {"relaxations by the learned potential": 264, "constitutions ranked by DFT": 13, "forms that DFT began to relax": 14}, "B3LYP-D4_harmonic_wavenumbers_cm⁻¹": "60 92 105 109 110 128 135 143 162 170 184 189 194 209 215 343 349 382 419 430 439 446 460 504 613 620 625 652 682 768 1573 1578 1578 1579 1585 3695 3720 3721 3730 3732 3770 3796 3797 3804 3807", "B3LYP-D4_atoms_Å": "Mn 0.000 0.000 0.000; F 0.881 0.690 1.358; O 1.736 -1.031 -0.700; O -0.527 -1.654 1.125; O -0.965 -0.746 -1.545; O -1.855 0.942 0.511; O 0.507 1.611 -1.197; H 1.978 -0.872 -1.629; H 1.732 -1.997 -0.586; H -0.562 -1.545 2.092; H -1.343 -2.118 0.869; H -0.666 -1.608 -1.890; H -1.938 -0.776 -1.484; H -1.848 1.915 0.496; H -2.220 0.692 1.377; H 0.739 2.447 -0.757; H -0.114 1.835 -1.912", "its_clusters_with_outer_waters": [{"hydrogen_bonds_given_to_the_outer_waters": 10, "hydrogen_bonds_taken_from_them": 1, "ωB97M-V_charge_on_them_e": 0.8, "B3LYP-D4_bonds_to_the_centre_Å": {"F": [1.803], "H₂O": [1.953, 1.965, 2.013, 2.235, 2.241]}, "ωB97M-V_chemical_potential_less_that_with_no_outer_waters_kJ_per_mol": -55.5}], "the_first_cluster's_B3LYP-D4_atoms_Å": "Mn 0.000 0.000 0.000; F 1.496 -0.168 0.992; O 0.478 -1.836 -1.183; O -0.995 -1.172 1.300; O -1.676 0.222 -0.977; O -0.609 1.804 1.181; O 1.016 1.060 -1.306; H 0.305 -1.697 -2.146; H -0.141 -2.549 -0.914; H -1.713 -0.663 1.772; H -1.408 -1.962 0.841; H -2.043 -0.540 -1.518; H -1.857 1.073 -1.478; H -0.838 2.598 0.630; H -1.409 1.570 1.709; H 1.530 1.869 -0.982; H 0.635 1.243 -2.211; O -2.451 5.975 0.858; H -3.270 6.204 0.390; H -2.740 5.736 1.753; O -1.043 3.993 -0.351; H -1.553 4.725 0.084; H -0.173 4.364 -0.568; O -0.258 -1.326 -3.782; H -0.184 -0.348 -3.894; H 0.133 -1.726 -4.573; O -2.632 0.540 2.522; H -3.559 0.616 2.251; H -2.629 0.522 3.514; O -2.530 -5.713 0.534; H -3.491 -5.830 0.600; H -2.244 -6.399 -0.090; O -2.574 -1.778 -2.448; H -3.400 -1.623 -2.931; H -1.844 -1.734 -3.112; O -0.076 1.414 -3.701; H 0.368 1.979 -4.351; H -0.881 1.901 -3.401; O -2.113 2.471 -2.283; H -1.789 3.148 -1.632; H -3.028 2.702 -2.503; O -1.741 -3.194 -0.210; H -2.060 -4.099 0.025; H -2.250 -2.885 -0.989; O -2.446 0.481 5.226; H -2.842 -0.304 5.637; H -2.868 1.231 5.676; O 1.690 2.945 2.216; H 1.469 3.784 2.648; H 0.823 2.521 2.016; O 2.407 3.078 -0.409; H 2.189 3.136 0.557; H 2.150 3.934 -0.785"}, {"species": "[MnF(H₂O)₅]⁺", "spin": "sextet", "spins_tried": ["sextet"], "ωB97M-V_⟨S²⟩": 8.752, "coordination_number": 6, "shape": "octahedral", "opposite_each_other": ["F and H₂O", "H₂O and H₂O", "H₂O and H₂O"], "bonds_to_the_centre": [{"donor": "F", "B3LYP-D4_lengths_Å": [1.987], "ωB97M-V_bond_orders": [0.27]}, {"donor": "H₂O", "B3LYP-D4_lengths_Å": [2.253, 2.254, 2.258, 2.258, 2.258], "ωB97M-V_bond_orders": [0.14, 0.14, 0.13, 0.14, 0.14]}], "ωB97M-V_charges_e": {"Mn": 1.46, "F": -0.84, "H₂O, on average": 0.07}, "ωB97M-V_spin_on_the_centre": 4.79, "most_positive_proton": {"on": "O", "ωB97M-V_charge_e": 0.431, "B3LYP-D4_bond_length_Å": 0.971}, "ωB97M-V_levels_eV": {"highest filled": -9.147, "lowest empty": 0.432}, "ωB97M-V_dipole_D": 11.99, "ωB97M-V_SMD_solvation_energy_kJ_per_mol": -385.7, "B3LYP-D4_zero_point_energy_kJ_per_mol": 314.8, "symmetry_number": 4, "searched": {"relaxations by the learned potential": 264, "constitutions ranked by DFT": 13, "forms that DFT began to relax": 7}, "other_forms": [{"form": "[MnF(H₂O)₄]⁺", "spin": "sextet", "shape": "trigonal bipyramidal", "donors": {"F": 1, "H₂O": 4}, "free_energy_above_it_with_no_outer_waters_kJ_per_mol": {"ωB97M-V": 10.2, "PBE0-D3(BJ)": 6.0, "r²SCAN-D4": 10.5, "LC-ωPBE-D3(BJ)": 4.6}}], "B3LYP-D4_harmonic_wavenumbers_cm⁻¹": "17 48 64 64 67 93 99 102 104 105 112 116 118 120 208 212 267 271 292 312 314 320 325 334 420 451 452 463 465 477 1572 1573 1574 1575 1577 3755 3756 3756 3757 3758 3832 3832 3832 3833 3834", "B3LYP-D4_atoms_Å": "Mn 0.000 0.000 0.000; F 0.310 0.888 1.751; O -2.252 -0.105 0.125; O -0.331 1.935 -1.107; O 0.085 -2.072 0.879; O 2.199 -0.085 -0.508; O -0.172 -0.984 -2.025; H -2.745 0.394 -0.547; H -2.651 -0.990 0.132; H -0.055 1.955 -2.038; H 0.061 2.727 -0.707; H -0.395 -2.770 0.405; H -0.194 -2.153 1.805; H 2.452 0.219 -1.395; H 2.780 0.397 0.101; H 0.441 -1.714 -2.209; H -1.051 -1.325 -2.255", "its_clusters_with_outer_waters": [{"hydrogen_bonds_given_to_the_outer_waters": 10, "hydrogen_bonds_taken_from_them": 6, "ωB97M-V_charge_on_them_e": 0.3, "B3LYP-D4_bonds_to_the_centre_Å": {"F": [2.077], "H₂O": [2.212, 2.222, 2.244, 2.293, 2.316]}, "ωB97M-V_chemical_potential_less_that_with_no_outer_waters_kJ_per_mol": -26.0}], "the_first_cluster's_B3LYP-D4_atoms_Å": "Mn 0.000 0.000 0.000; F 0.280 1.022 1.786; O -2.206 -0.063 0.252; O -0.213 1.948 -1.190; O 0.138 -1.959 1.018; O 2.261 0.239 -0.443; O -0.049 -0.959 -2.028; H -2.610 0.568 -0.389; H -2.582 -0.940 -0.001; H 0.383 1.858 -1.963; H 0.104 2.762 -0.715; H -0.310 -2.710 0.551; H -0.183 -1.993 1.959; H 2.328 0.556 -1.368; H 2.598 0.968 0.126; H 0.359 -1.858 -2.098; H -0.945 -1.012 -2.446; O 2.717 -2.470 0.070; H 1.892 -2.442 0.603; H 2.813 -1.525 -0.177; O -2.891 1.586 -1.885; H -2.847 0.772 -2.430; H -1.952 1.852 -1.768; O -2.597 -0.996 -2.980; H -2.946 -1.595 -2.275; H -2.822 -1.410 -3.826; O -1.392 0.606 3.734; H -1.069 1.053 4.530; H -0.747 0.844 3.016; O -0.955 -3.987 -0.424; H -0.233 -3.969 -1.090; H -0.934 -4.875 0.005; O 0.799 4.090 0.137; H 1.240 4.712 -0.462; H 1.526 3.613 0.601; O -3.137 -2.447 -0.746; H -3.952 -2.897 -0.478; H -2.401 -3.104 -0.642; O -0.825 -2.047 3.537; H -1.047 -1.098 3.722; H -0.156 -2.285 4.196; O -0.986 -6.410 0.866; H -0.993 -7.182 0.277; H -0.205 -6.542 1.427; O 2.483 2.303 1.381; H 1.670 1.836 1.719; H 3.072 2.423 2.141; O 1.205 -3.377 -2.008; H 1.675 -3.747 -2.769; H 1.891 -3.136 -1.332; O 1.608 0.943 -3.052; H 1.901 0.973 -3.975; H 1.019 0.157 -2.963"}], "run_times": ["a search by a learned potential (OrbMol-v2, with a cheap continuum), with single points and forces by B3LYP-D4 in C-PCM water in PySCF, 2 runs (17 atoms): 169 to 220 s each on 8 vCPUs (AMD EPYC).", "relaxation of the likeliest forms by B3LYP-D4 in C-PCM water, in PySCF, 5 runs (14 to 20 atoms): 80 to 739 s each on 8 vCPUs (AMD EPYC, Intel Xeon).", "a search by a learned potential (OrbMol-v2, with a cheap continuum and a closed-shell stand-in for the centre), with single points and forces by B3LYP-D4 in C-PCM water in PySCF (17 atoms): 259 s on 8 vCPUs (Intel Xeon).", "a search by a learned potential (OrbMol-v2, with a cheap continuum), with single points by B3LYP-D4 in C-PCM water in PySCF, 2 runs (3 to 20 atoms): 18 to 203 s each on 8 vCPUs (AMD EPYC).", "relaxation of the likeliest forms by B3LYP-D4 in C-PCM water, in PySCF (3 atoms): 17 s on 4 vCPUs (AMD EPYC).", "vibrations by B3LYP-D4 in C-PCM water, in PySCF, 2 runs (2 to 3 atoms): 5 to 7 s each on 4 vCPUs (AMD EPYC).", "def2-TZVPD single points in PySCF, in four functionals in SMD water, and in ωB97M-V also in C-PCM and a vacuum, 8 runs (2 to 17 atoms): 5 to 503 s each on 4 vCPUs (AMD EPYC).", "vibrations by B3LYP-D4 in C-PCM water, in PySCF, 4 runs (14 to 17 atoms): 169 to 285 s each on 16 vCPUs (AMD EPYC).", "a search of outer waters by a learned potential (OrbMol-v2, with a cheap continuum), 2 runs (53 atoms): 865 to 916 s each on 32 vCPUs (AMD EPYC, Intel Xeon).", "relaxation with outer waters by B3LYP-D4 in C-PCM water, in PySCF, 2 runs (53 atoms): 1,116 to 1,285 s each on 16 vCPUs (AMD EPYC).", "vibrations with outer waters by B3LYP-D4 in C-PCM water, in PySCF, 6 runs (53 atoms): 1,193 to 3,670 s each on 32 vCPUs (AMD EPYC).", "def2-TZVPD single points in PySCF, in three functionals in SMD water, 2 runs (53 atoms): 1,217 to 1,617 s each on 16 vCPUs (AMD EPYC).", "relaxation by B3LYP-D4 in C-PCM water, in PySCF (2 atoms): 17 s on 4 vCPUs (AMD EPYC)."]}